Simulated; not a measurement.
{"formula": "BaMgIn11", "space_group": "C2/m", "property": "relaxed structure and formation energy", "method": {"name": "r²SCAN", "program": "dft", "known_error": "On alloys and other crystals with few anions or none in our tests, it missed measured formation enthalpies by 0.05 eV per atom and volumes by 1.5% on average. Its competing phases and elements may have used any of our builds. Put on one zero, their energies agreed within 0.13 meV per atom in nine of ten, but about one magnetic run in fifty ended in another state."}, "notes": ["A learned potential took the relaxation's first steps, and DFT finished it. No distortion of lower symmetry was looked for, except any that an order of spins or orbitals brings, so the crystal may be unstable against one.", "The hull is built from a list of measured and predicted phases of these elements, in the same method. Most of those were relaxed by a learned potential and then loosely by DFT, which in a few left the potential's cell as it was.", "The states at the Fermi level are averaged over about 0.1 eV.", "A label such as In1 counts that element's sites, in the structure's order.", "The formation energy is relative to bcc Ba, hcp Mg and tetragonal In."], "values": {"formation_energy_eV_per_atom": -0.173, "energy_above_hull_meV_per_atom": 53, "cohesive_energy_eV_per_atom": 2.49, "band_gap_eV": 0.0, "states_at_fermi_level_per_eV_per_atom": 0.41, "unenhanced_sommerfeld_coefficient_mJ_per_K2_per_mol_of_atoms": 0.96, "density_g_per_cm3": 6.59, "volume_Å3_per_atom": 27.61, "magnetic_order": "none", "dimensions_of_bonding": 3, "is_polar": false, "nearest_neighbours_Å": {"In–In": 3.03, "Mg–In": 3.03, "Ba–In": 3.85}, "neighbours": {"Ba": "18 In at 3.85 to 4.38 Å", "Mg": "10 In (2 at 3.03, 4 at 3.11 and 4 at 3.14 Å)", "In1": "2 Mg at 3.03 Å, 8 In (4 at 3.17 and 4 at 3.20 Å) and 2 Ba at 4.38 Å", "In2": "10 In at 3.03 to 3.60 Å and 2 Ba at 3.87 Å [icosahedron]", "In3": "1 Mg at 3.11 Å, 9 In at 3.11 to 3.79 Å and 2 Ba at 3.85 and 3.95 Å [distorted icosahedron]", "In4": "12 In at 3.11 to 3.91 Å, 1 Mg at 3.14 Å and 1 Ba at 3.93 Å"}, "lowest_mixture_of_other_formulas": [{"formula": "BaIn7", "space_group": "P4/mmm", "share_of_atoms": 0.615, "formation_energy_eV_per_atom": -0.326, "structure_is_by_analogy": true}, {"formula": "Mg2In5", "space_group": "P4/mbm", "share_of_atoms": 0.269, "formation_energy_eV_per_atom": -0.096, "structure_is_by_analogy": true}, {"formula": "In", "share_of_atoms": 0.115}], "energy_above_that_mixture_meV_per_atom": 53}, "structure": {"cell": {"a": 6.058, "b": 14.241, "c": 8.768, "beta": 108.4}, "sites": [["Ba", "2a", 0, 0, 0], ["Mg", "2d", 0, 0.5, 0.5], ["In", "2c", 0, 0, 0.5], ["In", "4e", 0.25, 0.25, 0], ["In", "8j", 0.1147, 0.3904, 0.2275], ["In", "8j", 0.1964, 0.1777, 0.3605]], "relaxed_in": "r²SCAN", "before_relaxation": {"source": "a calculated one from the Alexandria database", "space_group": "C2/m", "cell": {"a": 6.423, "b": 15.161, "c": 8.122, "beta": 111.42}, "sites": [["Ba", "2a", 0, 0, 0], ["Mg", "2d", 0, 0.5, 0.5], ["In", "2c", 0, 0, 0.5], ["In", "4e", 0.25, 0.25, 0], ["In", "8j", 0.1021, 0.3925, 0.2184], ["In", "8j", 0.1863, 0.1758, 0.3602]]}}, "notes_on_the_results": {"notes": ["Another structure of this formula, one from Alexandria in space group C2/m too, with much the same sites, lies 6 meV per atom above the crystal.", "No moments survive from a start with parallel spins."]}, "run_times": {"relaxation_and_ground_state": ["The learned potential PET-MAD, first guess at the structure, which DFT may not use (13 atoms): 20 s on 4 vCPUs (AMD EPYC).", "r²SCAN single point, 4 runs (13 atoms): from 9 s (96 k-points, light settings) to 74 s (300 k-points) on 4 vCPUs, summing to 2.4 min.", "r²SCAN relaxation, 2 runs (13 atoms): 23 s (144 k-points, 11 steps) and 56 s (300 k-points, 5 steps) on 16 vCPUs.", "r²SCAN relaxation (13 atoms, 120 k-points, 6 steps): 4 s on one H100 GPU.", "r²SCAN single point with band energies (13 atoms, 160 k-points, bands at 186 k-points): 20 s on 16 vCPUs (AMD EPYC).", "Together these used 37 vCPU-minutes and 4 s of an H100."]}}